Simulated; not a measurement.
{"formula": "Cs2WOCl5", "space_group": "I4mm", "property": "altermagnetism and spin splitting", "method": {"name": "r²SCAN+U+rVV10 (U = 3 eV on W)", "program": "dft", "known_error": "Its classing of a given order agreed with a second analysis for all 137 antiferromagnets in our tests, so it is as sure as the calculated order and structure."}, "notes": ["The values leave out spin–orbit coupling.", "The remaining notes are on the crystal's structure and ground state.", "The magnetic orders were compared without spin–orbit coupling, which is strong on W, and can change which is lowest.", "r²SCAN+U+rVV10 can choose the wrong magnetic order, or give one to a crystal that really has none.", "A U can give moments to a compound with one d electron that really has none, as it does the metal SrVO₃, and VO₂, whose ions really pair."], "caution": "The crystal's structure or ground state is in some doubt; see the notes after the results.", "values": {"is_altermagnet": false, "largest_spin_moment_within_a_sphere_μB": 0.33}, "structure": {"cell": {"a": 7.105, "c": 10.232}, "sites": [["Cs", "4b", 0, 0.5, 0], ["W", "2a", 0, 0, 0.2296], ["O", "2a", 0, 0, 0.0629], ["Cl", "2a", 0, 0, 0.4793], ["Cl", "8c", 0.2387, 0.2387, 0.2506]], "relaxed_in": "r²SCAN+U+rVV10 (U = 3 eV on W)", "starting_structure": "a calculated one from the Alexandria database"}, "ground_state": {"method": "r²SCAN+U+rVV10", "program": "dft", "energy_above_hull_meV_per_atom": 0, "magnetic_order": "antiferromagnetic"}, "notes_on_the_results": {"notes": ["In the calculated order, spins are opposed in all of the W–W pairs at 7.11 Å and in half at 7.17 Å. The real crystal's pattern can be another.", "It isn't an altermagnet, since a translation takes one spin's atoms to the other's, which makes the two spins' bands the same at every k-point. None of the orders that were searched is one.", "The remaining notes are on the crystal's structure and ground state.", "The gap in r²SCAN+U+rVV10 may be too narrow, but a U on Mo or W can also open a gap in a crystal that is really a metal."]}}